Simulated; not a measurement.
{"step": "Al(Cp)* → Al* + (Cp)*", "covered_by": "Al*, 16 in the cell, or 10.9 a nm²", "abbreviations": {"Cp": "cyclopentadienyl, C5H5"}, "face": "θ-CuAl₂(001)", "about": "Part of a network of reactions for the thermal atomic layer deposition of CuAl2 on itself. The slab was cut from the crystal at rev-vdW-DF2's lattice (a = 6.044, c = 4.870 Å), and is 7.1 Å thick, with its lowest 55% of atoms held and Al outermost. In rev-vdW-DF2 it had the lowest surface energy of 29 endings of 9 low-index faces that aren't polar, each in its smallest cell, at chemical potentials midway between those of the film's equilibria with its two neighbouring solids. In rev-vdW-DF2's tests of this slab with Cl, CO and an adatom, a finer k-mesh than the energies' moved an energy of adsorption by up to 0.07 eV (5.8%), a wider cell (where the site was the same) by 0.02 eV (1.8%), and more held layers by 0.10 eV (8.0%), where the percentages are of those energies' mean size. The film is taken to be this form of the crystal, though it may grow in another, or be amorphous.", "method": "Plane-wave PAW DFT in our DFT code. rev-vdW-DF2 made the structures and vibrations, from starts that learned potentials proposed, and r²SCAN+rVV10, optB88-vdW and RPBE are single points on those structures. optB88-vdW is close kin to rev-vdW-DF2, so their agreement shows little. RPBE has no dispersion, so it binds large fragments too weakly, to the slab and to each other. A star marks what is adsorbed. Energies are electronic, with no zero-point energy unless they say so. PET-MAD ran with D3 dispersion. The slab is Al64Cu24, with its lowest 48 atoms held, in a cell of 1.46 nm² by 25 Å, with a dipole correction. Its k-mesh is 3×3 for structures and 3×3 for energies, which are extrapolated from a Gaussian smearing of 0.2 eV. Each energy had a search for lower electronic states. rev-vdW-DF2's also tested for a magnet, and the other methods have spin only where it found one. In a bond or a structure the slab's atoms are marked (s) and the layer's (l), and z is from the slab's highest atom under the layer alone. Atoms count as bonded within 1.22 times the sum of their covalent radii plus 0.1 Å, and hollows of different stacking aren't told apart. Wavenumbers are with the slab held still, so by the reduced mass the stretch of a bond to one of its atoms is too low, by up to about half where that atom is much the lighter. The layer is held still too, so the stretch of a heavy atom's bond to one of its light atoms can be several times too low. The layer serves as the surface. Its atoms stay near their places in the lowest arrangement found in which all touch the slab, and none of the slab's moves by over about 1.8 Å. Each energy is taken against that layer alone. Whatever the equation names is added to the whole layer. Whether such a layer would form, or last at a process's temperature, isn't tested here. Each reactant and product is at its lowest found, in a cell of its own with the whole layer.", "the_layer_alone_in_rev-vdW-DF2": {"copies_by_their_bonds": {"Al to 4 Al and 1 Cu": 8, "Al to 2 Al": 4, "Al to 1 Al": 2, "Al to 3 Al": 2}, "contacts_of_bonding_length_between_copies": {"Al–Al": 25}}, "search": "The learned potential PET-MAD began 32 scans, and refined the lowest. DFT tried 3 of its lowest paths, and a lower one may exist. Moves between sites are taken to be faster than the step.", "known_errors": ["Against 15 barriers of small molecules on Ru, Rh, Ir and NiAl, derived from measurements (three are those of functionals that match molecular beams, one of them RPBE), the mean absolute error was 0.41 eV (46% of the mean size) in rev-vdW-DF2, 0.50 (55%) in r²SCAN+rVV10, 0.35 (39%) in optB88-vdW and 0.16 (18%) in RPBE. On average rev-vdW-DF2 put the 7 from the gas 0.56 eV (77%) too low, the 5 splittings on the surface 0.29 eV (31%) too low and the 3 recombinations 0.28 eV (22%) too high. In rev-vdW-DF2, 29 differences between them of over 0.2 eV (0.87 on average) were 58% off, and 86% had the right sign. So rev-vdW-DF2 missed our pass mark (0.2 eV and 25%, with differences under 50% off and 85% right in sign). RPBE met it. Trends between faces are barely tested. No measured case had a halogen, a precursor or a large ligand, or was on Mo or a silicide.", "In all 26 whole reactions that were checked against tabulated enthalpies (of metal halides, carbonyls and RuO₄), all four methods put the way from the gaseous precursor to the film too far uphill, by a mean 1.6 to 1.9 eV a molecule (47% to 57% of the mean size). Their spread doesn't show this error, and how it's shared among the steps is unknown.", "That check is of clean faces. Among spectators only two values were checked, water's binding among O on Ru and CO's barrier to burning among O on Rh (with 0.44 of a layer, against the measured 0.5), and the mean absolute error was 0.18 eV (20% of the mean size) in rev-vdW-DF2, 0.33 (37%) in r²SCAN+rVV10, 0.18 (21%) in optB88-vdW and 0.27 (30%) in RPBE. These are too few for a pass.", "A lower arrangement may exist. A fragment that is no step's reactant has seldom had such a start.", "Of 161 random states and tops on covered faces, a search twice as long from another seed found one lower by over 0.1 eV for 29 (18%), by 1.12 eV at most, and only a higher one for 25. It found one for 1 of the 2 that had none.", "In 14 random cases with no spin in the narrower cells, VASP's r²SCAN+rVV10 gave the saddles' heights over their two ends within 0.008 eV of this program's on average (1.0% of their mean size), and 0.04 eV at worst."], "outcome": "The top is a saddle that was converged on DFT's forces, with a negative curvature along its mode. DFT relaxations from its two sides gave the structures before and after it. Those could stop at 0.05 eV/Å, so either may be a shelf and no true minimum.", "top_above_the_reactants_eV": {"covered": {"r²SCAN+rVV10": 0.76, "optB88-vdW": 0.57, "RPBE": 0.78}, "clean": {"optB88-vdW": 0.6}}, "top_above_the_free_molecule_eV": {"covered": {"r²SCAN+rVV10": -1.42, "optB88-vdW": -1.03, "RPBE": -0.3, "signs": "agree"}, "clean": {"r²SCAN+rVV10": -0.87, "optB88-vdW": -0.69, "RPBE": 0.13}}, "top_above_the_products_eV": {"covered": {"r²SCAN+rVV10": 0.77, "optB88-vdW": 0.71, "RPBE": 0.74}, "clean": {"r²SCAN+rVV10": 0.96, "optB88-vdW": 0.97, "RPBE": 1.06}}, "reaction_energy_eV": {"covered": {"rev-vdW-DF2": -0.13, "r²SCAN+rVV10": 0.0, "optB88-vdW": -0.14, "RPBE": 0.04, "range": "0.18 eV, of values near zero (0.14 eV without RPBE)", "signs": "differ, but only by RPBE's"}, "clean": {"rev-vdW-DF2": -0.37, "r²SCAN+rVV10": -0.28, "optB88-vdW": -0.37, "RPBE": -0.07}}, "rise_of_the_top_from_the_clean_face_eV": {"r²SCAN+rVV10": -0.55, "optB88-vdW": -0.35, "signs": "agree"}, "rates": {"about": "By transition-state theory, at kT/h over the highest in free energy of the top and the two sides, with no tunnelling, diffusion or count of equivalent paths. Where two fragments meet, a constant is per site, and is to be multiplied by both coverages. The adsorbate's atoms vibrate harmonically on a rigid slab, with imaginary modes and those under 50 cm⁻¹ raised to that, which understates the entropy of what is loosely bound. They leave out the layer's own vibrations and the entropy of its arrangements.", "°C": [200, 300, 400], "forward": {"rev-vdW-DF2_zero_point_change_to_the_top_eV": -0.05, "rev-vdW-DF2_prefactor_over_the_top_at_300_°C_per_s": "6.1e+11", "log10_rate_constant_per_s": {"rev-vdW-DF2": [6.0, 7.0, 7.8], "r²SCAN+rVV10": [4.2, 5.6, 6.5], "optB88-vdW": [6.3, 7.3, 7.9], "RPBE": [4.1, 5.4, 6.4], "range": [2.2, 1.9, 1.5], "range_without_RPBE": [2.1, 1.7, 1.4]}}, "backward": {"rev-vdW-DF2_zero_point_change_to_the_top_eV": -0.04, "rev-vdW-DF2_prefactor_over_the_top_at_300_°C_per_s": "5.0e+11", "log10_rate_constant_per_s": {"rev-vdW-DF2": [4.5, 5.7, 6.6], "r²SCAN+rVV10": [4.0, 5.3, 6.3], "optB88-vdW": [4.6, 5.8, 6.7], "RPBE": [4.3, 5.6, 6.5], "range": [0.6, 0.5, 0.4], "range_without_RPBE": [0.6, 0.5, 0.4]}}, "from_the_gas": {"about": "Of an ideal gas that is trapped at every collision, and then either leaves or takes this step, on 15 sites a nm².", "collisions_per_site_and_s_at_10_Pa": [8400.0, 7600.0, 7100.0], "log10_chance_per_collision": {"rev-vdW-DF2": [0.0, 0.0, 0.0], "r²SCAN+rVV10": [0.0, 0.0, 0.0], "optB88-vdW": [0.0, 0.0, 0.0], "RPBE": [-1.3, -1.8, -2.1], "range": [1.3, 1.8, 2.1], "range_without_RPBE": [0.0, 0.0, 0.0]}}}, "in_rev-vdW-DF2": {"apart": {"Al(Cp)*": "Al to 6 Al; C to 1 Al", "Al*": "Al to 6 Al", "(Cp)*": "C to 1 Al (×2)"}, "along_the_path": {"before": {"eV_against_the_top_on_the_structures_mesh": -0.08, "parting_Al1–C2_Å": 2.14, "bonded": "Al to 6 Al; C to 1 Al (×2)"}, "top": {"eV_against_the_top_on_the_structures_mesh": 0.0, "parting_Al1–C2_Å": 2.53, "bonded": "Al to 6 Al; C to 1 Al (×2)"}, "after": {"eV_against_the_top_on_the_structures_mesh": -0.44, "parting_Al1–C2_Å": 3.71, "bonded": "Al to 5 Al; C to 1 Al (×2)"}}, "at_the_top": {"bonds_to_the_slab_Å": {"Al1–Al(l)": [2.71, 2.77, 3.02], "Al1–Al(s)": [2.72, 2.79, 3.08], "C8–Al(l)": [2.09], "C10–Al(l)": [2.07]}, "own_bonds_Å": {"Al1–C2": 2.53, "C2–C4": 1.44, "C4–C6": 1.37, "C6–C8": 1.47, "C2–C10": 1.49, "C8–C10": 1.53}, "bader_charge_e": -0.87, "bader_charges_e": {"Al1": 0.37, "C2": -0.27, "C4": -0.04, "C6": -0.05, "C8": -0.53, "C10": -0.54}, "work_function_eV": {"the_layer_alone": 4.33, "with_it": 3.99}, "wavenumbers_cm-1": "142i 94 107 135 155 175 207 234 316 551 578 656 734 772 787 814 853 885 903 957 1016 1029 1088 1180 1206 1272 1353 1464 2963 2981 3071 3089 3109", "structure_Å": "Al1 0.00 0.00 2.06; C2 -0.66 1.22 4.18; H3 0.40 1.33 4.41; C4 -1.50 0.20 4.76; H5 -1.15 -0.80 5.03; C6 -2.78 0.66 4.90; H7 -3.61 0.06 5.30; C8 -2.93 2.02 4.40; H9 -3.44 2.74 5.06; C10 -1.52 2.42 3.97; H11 -1.13 3.36 4.40; Al(s) 1.60 -0.45 -0.18; Al(s) -1.38 -1.69 -0.11; Al(s) -0.28 1.44 -0.22; Al(l) -1.33 2.71 1.93; Al(l) -2.58 0.22 1.28; Al(l) 0.81 -2.60 1.57; Al(l) -4.16 1.88 2.71"}}, "notes": ["The equation's Al* is a further atom on the whole layer, which is often bound more weakly than the layer's own, and its coverage isn't the layer's.", "Al(Cp)* is bound differently on the clean face (Al to 3 Al), so the two faces' values are of unlike states.", "The clean face's top is no saddle."], "doubts": ["Some of these results are doubtful; see the notes after them."], "notes_on_the_results": {"doubts": ["Al(Cp)* moves distant atoms of the slab or the layer by up to 0.49 Å, so its energy may include a change of the face itself.", "In rev-vdW-DF2 1 of 5 starts of Al* didn't stay as they were. The lowest of those moved an atom of the surface by 2.2 Å, 0.19 eV above the given state."]}, "run_times": ["a search for a fragment's layers with the learned potential PET-MAD (116 atoms): 3,541 s on 16 vCPUs (AMD EPYC).", "anneals by molecular dynamics, and relaxations with a learned potential, and not DFT (104 atoms): 121 s on one shared H100.", "relaxations with a learned potential, and not DFT (104 atoms): 1 s on one shared H100.", "rev-vdW-DF2 relaxation of a slab in our DFT code, 5 runs (104 atoms): 73 to 119 s each on 16 vCPUs (AMD EPYC).", "rev-vdW-DF2 single point on a slab in our DFT code, with a search for lower electronic states, 4 runs (104 to 115 atoms): 37 to 941 s each on 16 vCPUs (AMD EPYC, Intel Xeon).", "a search for a fragment's poses with the learned potential PET-MAD (115 atoms): 865 s on 16 vCPUs (AMD EPYC).", "a search for a step's saddles with the learned potential PET-MAD (115 atoms): 1,242 s on 16 vCPUs (Intel Xeon).", "rev-vdW-DF2 search for a saddle and its ends in our DFT code, with the learned potential PET-MAD choosing the steps (115 atoms): 890 s on 16 vCPUs (AMD EPYC).", "r²SCAN+rVV10 single point on a slab in our DFT code, with a search for lower electronic states, 2 runs (104 to 115 atoms): 140 to 173 s each on 16 vCPUs (AMD EPYC, Intel Xeon).", "optB88-vdW single point on a slab in our DFT code, with a search for lower electronic states, 2 runs (104 to 115 atoms): 57 to 174 s each on 16 vCPUs (AMD EPYC, Intel Xeon).", "RPBE single point on a slab in our DFT code, with a search for lower electronic states, 2 runs (104 to 115 atoms): 44 to 77 s each on 16 vCPUs (AMD EPYC, Intel Xeon).", "rev-vdW-DF2 force constants of an adsorbate by finite differences in our DFT code, 2 runs (115 atoms): 777 to 1,092 s each on 16 vCPUs (AMD EPYC)."]}